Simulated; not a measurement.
{"formula": "Co2Pd2AsP", "space_group": "P4mm", "property": "band gap", "method": {"name": "HSE06, without phonons or spin–orbit coupling", "program": "dft", "known_error": "In our tests HSE06 closed several narrow gaps, of up to 0.3 eV, and an optical one of 0.75 eV. A zero can also be false where the real crystal has a lower symmetry."}, "values": {"band_gap_eV": 0.0}, "structure": {"cell": {"a": 3.626, "c": 5.969}, "sites": [["Co", "2c", 0.5, 0, 0], ["Pd", "1a", 0, 0, 0.3504], ["Pd", "1b", 0.5, 0.5, 0.5936], ["As", "1a", 0, 0, 0.7593], ["P", "1b", 0.5, 0.5, 0.2055]], "relaxed_in": "r²SCAN", "starting_structure": "a calculated one from the Open Quantum Materials Database"}, "ground_state": {"method": "r²SCAN", "program": "dft", "energy_above_hull_meV_per_atom": 0, "band_gap_eV": 0.0, "magnetic_order": "none"}, "run_times": {"this_property": ["HSE06 single point with band energies (6 atoms, 216 k-points, bands at 8 k-points): 19 s on 16 vCPUs (AMD EPYC)."]}}